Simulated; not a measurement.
{"series": "A free film of polar orthorhombic (Pca2₁) Hf0.5Zr0.5O2 with (111) faces, with its lattice free, bare", "what_changes": "the thickness", "about": "These values are gathered from the members' own records, and the series may have further members that aren't given here. A pair of members is compared in the methods that have both. The methods disagree on it if two put it in opposite orders, each by more than any stated margin, and it's otherwise too close to tell if one is within that margin. Signs are counted likewise. A percentage is null where the mean size is within the margin. Agreement between methods doesn't show that they're right.", "quantities": [{"quantity": "the film's energy over the compound's usual crystal, in meV per cation", "methods_and_checks": ["Single points, in VASP unless another code is named, on r²SCAN+rVV10 structures that the learned potential PET-MAD searched, at 0 K with static nuclei. One-shot HSE06 is HSE06's energy and levels on r²SCAN+rVV10's orbitals, without self-consistency. r²SCAN+rVV10's bare surface energies, as means over Wulff shapes, against 17 measured on oxides, nearly all by calorimetry on powders: 28% off on average (our mark is 25%), and 7 are too large in size; the changes between them are 79% off (mark 50%), and 37 of 49 go the right way. This missed our marks. The measurements disagree too: monoclinic ZrO2 has 3.45 J/m² by its heat of solution (Radha et al., 2009), and 1.93 by that of adsorbing water (Drazin and Castro, 2015). r²SCAN+rVV10's shifts of the outer atoms, against 18 from diffraction on TiO2, Al2O3, MgO and ZnO: 64% off on average (our mark is 40%), and 12 are too large in size; 16 of 18 have the right sign. This missed our marks. A search with twice the effort, from another seed, found a lower form, by over 0.02 J/m², in 0 of 40 bare films that keep their phase. The largest gain was 0.00 J/m², or 0% of their mean surface energy. The records give the forms so found, but a film with no such start may have missed as much."], "members": [{"member": "2 layers", "note": "It has left its phase, as it was cut.", "r²SCAN+rVV10": 844.0, "r²SCAN": 730.0, "PBEsol": 668.7, "LDA": 755.4, "one-shot HSE06": 657.4, "HSE06": 656.5}, {"member": "3 layers", "note": "Its faces have over 11 μC/cm² of uncancelled charge.", "r²SCAN+rVV10": 756.1, "r²SCAN": 667.3, "PBEsol": 628.1, "LDA": 704.0, "one-shot HSE06": 617.5, "HSE06": 616.4}, {"member": "5 layers", "note": "Its faces have over 11 μC/cm² of uncancelled charge.", "r²SCAN+rVV10": 499.9, "r²SCAN": 449.3, "PBEsol": 426.9, "LDA": 471.1, "one-shot HSE06": 422.1}, {"member": "8 layers", "note": "Its faces have over 11 μC/cm² of uncancelled charge.", "r²SCAN+rVV10": 347.3, "r²SCAN": 319.7, "PBEsol": 306.9, "LDA": 332.5, "one-shot HSE06": 306.0}], "agreement": {"margin": 7.0, "all methods": {"on_each_member's_sign": {"agree": 4, "disagree": 0}, "on_each_pair's_order": {"agree": 6, "disagree": 0}}, "r²SCAN against r²SCAN+rVV10": {"on_each_member's_sign": {"agree": 4, "disagree": 0}, "on_each_pair's_order": {"agree": 6, "disagree": 0}, "mean_difference": -70.3, "mean_absolute_difference_as_percent_of_the_mean_size": 11.5, "mean_absolute_difference_in_changes_between_members_as_percent_of_their_mean_size": 17.0}, "PBEsol against r²SCAN+rVV10": {"on_each_member's_sign": {"agree": 4, "disagree": 0}, "on_each_pair's_order": {"agree": 6, "disagree": 0}, "mean_difference": -104.0, "mean_absolute_difference_as_percent_of_the_mean_size": 17.0, "mean_absolute_difference_in_changes_between_members_as_percent_of_their_mean_size": 26.3}, "LDA against r²SCAN+rVV10": {"on_each_member's_sign": {"agree": 4, "disagree": 0}, "on_each_pair's_order": {"agree": 6, "disagree": 0}, "mean_difference": -46.1, "mean_absolute_difference_as_percent_of_the_mean_size": 7.5, "mean_absolute_difference_in_changes_between_members_as_percent_of_their_mean_size": 14.0}, "one-shot HSE06 against r²SCAN+rVV10": {"on_each_member's_sign": {"agree": 4, "disagree": 0}, "on_each_pair's_order": {"agree": 6, "disagree": 0}, "mean_difference": -111.0, "mean_absolute_difference_as_percent_of_the_mean_size": 18.2, "mean_absolute_difference_in_changes_between_members_as_percent_of_their_mean_size": 28.4}, "HSE06 against r²SCAN+rVV10": {"on_each_member's_sign": {"agree": 2, "disagree": 0}, "on_each_pair's_order": {"agree": 1, "disagree": 0}, "mean_difference": -164.0, "mean_absolute_difference_as_percent_of_the_mean_size": 20.4, "mean_absolute_difference_in_changes_between_members_as_percent_of_their_mean_size": 54.4}}}, {"quantity": "the film's gap, in eV", "methods_and_checks": ["Single points, in VASP unless another code is named, on r²SCAN+rVV10 structures that the learned potential PET-MAD searched, at 0 K with static nuclei. One-shot HSE06 is HSE06's energy and levels on r²SCAN+rVV10's orbitals, without self-consistency. The crystals' ionisation energies in HSE06, one-shot or self-consistent, against 9 from photoemission on oxides and GaN: 7% off on average (our mark is 10%), and 3 are too large in size; the changes between them are 71% off (mark 50%), and 24 of 27 go the right way. This missed our marks. A search with twice the effort, from another seed, found a lower form, by over 0.02 J/m², in 0 of 40 bare films that keep their phase. The largest gain was 0.00 J/m², or 0% of their mean surface energy. The records give the forms so found, but a film with no such start may have missed as much. One-shot gaps are wider than self-consistent ones by 10% in TiO2, 32% in CeO2, and within 5% of them in our other compounds that had both."], "members": [{"member": "2 layers", "note": "It has left its phase, as it was cut.", "r²SCAN+rVV10": 4.73, "one-shot HSE06": 5.96, "HSE06": 5.85}, {"member": "3 layers", "note": "Its faces have over 11 μC/cm² of uncancelled charge.", "r²SCAN+rVV10": 3.78, "one-shot HSE06": 4.99, "HSE06": 4.83}, {"member": "5 layers", "note": "Its faces have over 11 μC/cm² of uncancelled charge.", "r²SCAN+rVV10": 2.76, "one-shot HSE06": 3.98}, {"member": "8 layers", "note": "Its faces have over 11 μC/cm² of uncancelled charge.", "r²SCAN+rVV10": 1.5, "one-shot HSE06": 2.71}], "agreement": {"margin": 0.05, "all methods": {"on_each_member's_sign": {"agree": 4, "disagree": 0}, "on_each_pair's_order": {"agree": 6, "disagree": 0}}, "one-shot HSE06 against r²SCAN+rVV10": {"on_each_member's_sign": {"agree": 4, "disagree": 0}, "on_each_pair's_order": {"agree": 6, "disagree": 0}, "mean_difference": 1.22, "mean_absolute_difference_as_percent_of_the_mean_size": 38.1, "mean_absolute_difference_in_changes_between_members_as_percent_of_their_mean_size": 0.7}, "HSE06 against r²SCAN+rVV10": {"on_each_member's_sign": {"agree": 2, "disagree": 0}, "on_each_pair's_order": {"agree": 1, "disagree": 0}, "mean_difference": 1.08, "mean_absolute_difference_as_percent_of_the_mean_size": 25.5, "mean_absolute_difference_in_changes_between_members_as_percent_of_their_mean_size": 7.4}}}, {"quantity": "the mean strain of the free lattice, in per cent", "methods_and_checks": ["Single points, in VASP unless another code is named, on r²SCAN+rVV10 structures that the learned potential PET-MAD searched, at 0 K with static nuclei. One-shot HSE06 is HSE06's energy and levels on r²SCAN+rVV10's orbitals, without self-consistency. It hasn't been checked against measurements. A search with twice the effort, from another seed, found a lower form, by over 0.02 J/m², in 0 of 40 bare films that keep their phase. The largest gain was 0.00 J/m², or 0% of their mean surface energy. The records give the forms so found, but a film with no such start may have missed as much."], "members": [{"member": "2 layers", "note": "It has left its phase, as it was cut.", "r²SCAN+rVV10": -7.0}, {"member": "3 layers", "note": "Its faces have over 11 μC/cm² of uncancelled charge.", "r²SCAN+rVV10": -2.33}, {"member": "5 layers", "note": "Its faces have over 11 μC/cm² of uncancelled charge.", "r²SCAN+rVV10": -1.15}, {"member": "8 layers", "note": "Its faces have over 11 μC/cm² of uncancelled charge.", "r²SCAN+rVV10": -0.58}]}, {"quantity": "the vacuum's level beside the polarisation's negative face, over that beside its positive one, in eV", "methods_and_checks": ["Single points, in VASP unless another code is named, on r²SCAN+rVV10 structures that the learned potential PET-MAD searched, at 0 K with static nuclei. One-shot HSE06 is HSE06's energy and levels on r²SCAN+rVV10's orbitals, without self-consistency. It hasn't been checked against measurements. A search with twice the effort, from another seed, found a lower form, by over 0.02 J/m², in 0 of 40 bare films that keep their phase. The largest gain was 0.00 J/m², or 0% of their mean surface energy. The records give the forms so found, but a film with no such start may have missed as much."], "members": [{"member": "2 layers", "note": "It has left its phase, as it was cut.", "r²SCAN+rVV10": 0.39, "r²SCAN": 0.39, "PBEsol": 0.38, "LDA": 0.38}, {"member": "3 layers", "note": "Its faces have over 11 μC/cm² of uncancelled charge.", "r²SCAN+rVV10": 1.2, "r²SCAN": 1.2, "PBEsol": 1.1, "LDA": 1.11}, {"member": "5 layers", "note": "Its faces have over 11 μC/cm² of uncancelled charge.", "r²SCAN+rVV10": 2.1, "r²SCAN": 2.1, "PBEsol": 1.91, "LDA": 1.92}, {"member": "8 layers", "note": "Its faces have over 11 μC/cm² of uncancelled charge.", "r²SCAN+rVV10": 3.29, "r²SCAN": 3.3, "PBEsol": 2.99, "LDA": 3.01}], "agreement": {"margin": 0.05, "all methods": {"on_each_member's_sign": {"agree": 4, "disagree": 0}, "on_each_pair's_order": {"agree": 6, "disagree": 0}}, "r²SCAN against r²SCAN+rVV10": {"on_each_member's_sign": {"agree": 4, "disagree": 0}, "on_each_pair's_order": {"agree": 6, "disagree": 0}, "mean_difference": 0.0025, "mean_absolute_difference_as_percent_of_the_mean_size": 0.1, "mean_absolute_difference_in_changes_between_members_as_percent_of_their_mean_size": 0.3}, "PBEsol against r²SCAN+rVV10": {"on_each_member's_sign": {"agree": 4, "disagree": 0}, "on_each_pair's_order": {"agree": 6, "disagree": 0}, "mean_difference": -0.15, "mean_absolute_difference_as_percent_of_the_mean_size": 8.6, "mean_absolute_difference_in_changes_between_members_as_percent_of_their_mean_size": 10.0}, "LDA against r²SCAN+rVV10": {"on_each_member's_sign": {"agree": 4, "disagree": 0}, "on_each_pair's_order": {"agree": 6, "disagree": 0}, "mean_difference": -0.14, "mean_absolute_difference_as_percent_of_the_mean_size": 8.0, "mean_absolute_difference_in_changes_between_members_as_percent_of_their_mean_size": 9.4}}}, {"quantity": "the polar shift in the film's middle, as a percentage of the crystal's", "methods_and_checks": ["Single points, in VASP unless another code is named, on r²SCAN+rVV10 structures that the learned potential PET-MAD searched, at 0 K with static nuclei. One-shot HSE06 is HSE06's energy and levels on r²SCAN+rVV10's orbitals, without self-consistency. It hasn't been checked against measurements. A search with twice the effort, from another seed, found a lower form, by over 0.02 J/m², in 0 of 40 bare films that keep their phase. The largest gain was 0.00 J/m², or 0% of their mean surface energy. The records give the forms so found, but a film with no such start may have missed as much."], "members": [{"member": "2 layers", "note": "It has left its phase, as it was cut."}, {"member": "3 layers", "note": "Its faces have over 11 μC/cm² of uncancelled charge.", "r²SCAN+rVV10": 71.0}, {"member": "5 layers", "note": "Its faces have over 11 μC/cm² of uncancelled charge.", "r²SCAN+rVV10": 77.0}, {"member": "8 layers", "note": "Its faces have over 11 μC/cm² of uncancelled charge.", "r²SCAN+rVV10": 77.0}]}]}